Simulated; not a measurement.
{"formula": "Ba3AlO4", "space_group": "Pnma", "property": "Bader charges", "method": {"name": "r²SCAN, with Bader's analysis of the density", "program": "our DFT code", "known_error": "In our tests on over 100 crystals, our DFT code's and VASP's mean charges of an element differed by 0.01 e in the median, and by about 0.3 e at most, in perchlorates, where our DFT code's match a calculation with all the electrons."}, "notes": ["Sites are numbered by element in the order of the structure's list, and are given only where an element's atoms differ by 0.05 e or more.", "A Bader charge is not an oxidation state: in a salt it's usually smaller, and in an alloy it also counts how the atoms share the space.", "Our own script averages the atoms' charges, and gives any maximum of the density on a bond between two like atoms of a non-metal or metalloid to those atoms.", "Electrons between the atoms, as in an electride, count as an atom's unless the density has a maximum there.", "The remaining notes are on the crystal's structure and ground state.", "Without a U, r²SCAN can turn an insulating oxide or halide with moments into a metal.", "r²SCAN can give a metal moments that are too large, or that the real one lacks, and can choose the wrong order."], "values": {"mean_charges_e": {"Ba": 1.39, "Al": 2.52, "O": -1.6}, "charges_of_unlike_sites_e": {"Ba1": 1.44, "Ba2": 1.36}, "mean_basin_volumes_Å3": {"Ba": 26.9, "Al": 3.5, "O": 16.7}, "electrons_outside_the_atoms_per_formula_unit": 0.28}, "structure": {"cell": {"a": 10.507, "b": 8.211, "c": 7.282}, "sites": [["Ba", "4c", 0.0366, 0.25, 0.0955], ["Ba", "8d", 0.1629, 0.0264, 0.6039], ["Al", "4c", 0.3951, 0.25, 0.8113], ["O", "4c", 0.231, 0.25, 0.8702], ["O", "4c", 0.4866, 0.25, 0.0173], ["O", "8d", 0.0722, 0.5664, 0.1962]], "relaxed_in": "r²SCAN", "starting_structure": "a calculated one from the Materials Project"}, "ground_state": {"method": "r²SCAN", "program": "our DFT code", "energy_above_hull_meV_per_atom": 0, "magnetic_order": "ferromagnetic", "kind_of_order_is_decided_in_this_method": false}, "notes_on_the_results": {"notes": ["The density has maxima away from the nuclei, whose 0.28 electrons per formula unit belong to no atom.", "The basins leave out 4% of the cell, where the density is under 0.001 electrons per bohr³ or belongs to no atom."]}, "run_times": {"this_property": ["Our DFT code, r²SCAN single point with Bader charges (32 atoms, 144 k-points, spin-polarised): 81 s on 16 vCPUs (AMD EPYC)."]}}